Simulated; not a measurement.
{"formula": "Rb3UPu3S8", "space_group": "R-3m", "property": "band gap", "method": {"name": "HSE06, without phonons or spin–orbit coupling", "program": "dft", "known_error": "We have no test on such magnets, and in our tests on four magnetic dioxides of actinides HSE06 missed the measured gap by 0.3 eV on average."}, "notes": ["HSE06 with spin–orbit coupling isn't set up here for magnets.", "Spin–orbit coupling, which is left out, splits a partly filled f shell, and may change this gap markedly.", "The remaining notes are on the crystal's structure and ground state.", "A partly filled 5f shell has several states in r²SCAN, and a calculation can end in one that is up to 0.1 eV per atom above the lowest, with another gap and another ranking of the magnetic orders.", "The ground state's moments on uranium and plutonium are the spins alone, without the orbital moments that spin–orbit coupling brings. The real moments on uranium and plutonium, and their order, may be quite different, or they may vanish.", "r²SCAN puts the filled 5f levels of uranium and plutonium too high and the empty ones too low, so the real gap may be much wider than r²SCAN's.", "r²SCAN+rVV10 can choose the wrong magnetic order, or give one to a crystal that really has none."], "caution": "The crystal's structure or ground state is in some doubt; see the notes after the results.", "structure": {"cell": {"a": 8.241, "c": 22.958}, "sites": [["Rb", "9d", 0.5, 0, 0.5], ["U", "3a", 0, 0, 0], ["Pu", "9e", 0.5, 0, 0], ["S", "6c", 0, 0, 0.2689], ["S", "18h", 0.1619, 0.8381, 0.0629]], "relaxed_in": "r²SCAN+rVV10", "starting_structure": "a calculated one from the Alexandria database"}, "values": {"band_gap_eV": 2.22, "gap_type": "direct", "valence_top_at": "Γ", "conduction_bottom_at": "Γ", "least_direct_gap_eV": 2.22, "band_gap_with_spin_orbit_eV": null}, "ground_state": {"method": "r²SCAN+rVV10", "program": "dft", "energy_above_hull_meV_per_atom": 6, "band_gap_eV": 0.51, "magnetic_order": "ferromagnetic", "kind_of_order_is_decided_in_this_method": false}, "notes_on_the_results": {"notes": ["Both edges belong to the majority spin.", "The remaining notes are on the crystal's structure and ground state.", "A distortion to a lower symmetry shifts atoms by up to 0.02 Å, which is averaged out in the structure that is given."]}, "run_times": {"this_property": ["HSE06 single point with band energies, 2 runs (15 atoms, 16 k-points, bands at 3 k-points, spin-polarised): 18 to 19 min each on 16 vCPUs (AMD EPYC).", "PBEsol+U single point, 2 runs (15 atoms, 6 k-points, spin-polarised): 29 to 94 s each on 4 vCPUs (AMD EPYC).", "PBEsol+U search for the lowest filling of the orbitals (15 atoms, 6 k-points, spin-polarised, light settings): 3.4 min on 4 vCPUs (AMD EPYC).", "Together these used 10 vCPU-hours."]}}